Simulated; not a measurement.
{"formula": "Tl4OBr2", "space_group": "P2_1/m", "property": "relaxed structure and formation energy", "method": {"name": "r²SCAN+rVV10", "program": "our DFT code"}, "notes": ["The values with spin–orbit coupling rest on a further run, with no atom moved. All the others leave it out. In our tests on six compounds, our DFT code and VASP differed by 0.01 eV per atom on average in the coupling's effect on the formation energy.", "The hull is built from a list of measured and predicted phases of these elements, in the same method. Most of those were relaxed by a learned potential and then loosely by DFT, which in a few left the potential's cell as it was.", "Without spin–orbit coupling, which lowers free atoms of Tl, Pb, Bi and Po, the cohesive energy is too high.", "A label such as Tl1 counts that element's sites, in the structure's order.", "The formation energy is relative to hcp Tl, O₂ molecules and solid Br₂.", "Our list of phases has no other structure of this formula, so none was compared.", "The gap in r²SCAN+rVV10 is typically 20 to 30% too narrow, by our tests.", "With spin–orbit coupling a gap in r²SCAN+rVV10 is usually too narrow, so it needn't be nearer the real one than the gap without."], "caution": "Some of these results are doubtful; see the notes after them.", "structure": {"cell": {"a": 6.526, "b": 6.851, "c": 10.238, "beta": 115.25}, "sites": [["Tl", "2e", 0.1673, 0.25, 0.4574], ["Tl", "2e", 0.1475, 0.25, 0.8433], ["Tl", "4f", 0.3759, 0.0017, 0.2082], ["O", "2e", 0.3543, 0.25, 0.7121], ["Br", "2e", 0.6996, 0.25, 0.0941], ["Br", "2e", 0.7121, 0.25, 0.5121]], "relaxed_in": "r²SCAN+rVV10", "before_relaxation": {"source": "a calculated one from the Alexandria database", "space_group": "P2_1/m", "cell": {"a": 7.621, "b": 7.173, "c": 9.543, "beta": 109.34}, "sites": [["Tl", "2e", 0.1334, 0.25, 0.4387], ["Tl", "2e", 0.1481, 0.25, 0.8645], ["Tl", "4f", 0.4686, 0.0017, 0.2437], ["O", "2e", 0.3158, 0.25, 0.6951], ["Br", "2e", 0.7082, 0.25, 0.0664], ["Br", "2e", 0.7708, 0.25, 0.5565]]}}, "values": {"formation_energy_eV_per_atom": -0.824, "energy_above_hull_meV_per_atom": 13, "cohesive_energy_eV_per_atom": 3.0, "band_gap_eV": 2.25, "gap_is_direct": false, "least_direct_gap_eV": 2.47, "density_g_per_cm3": 7.97, "volume_Å3_per_atom": 29.57, "magnetic_order": "none", "formation_energy_with_spin_orbit_eV_per_atom": -0.747, "band_gap_with_spin_orbit_eV": 2.13, "least_direct_gap_with_spin_orbit_eV": 2.31, "dimensions_of_bonding": 3, "is_polar": false, "nearest_neighbours_Å": {"Tl–O": 2.27, "Tl–Br": 3.25}, "neighbours": {"Tl1": "1 O at 2.36 Å and 5 Br at 3.25 to 3.67 Å", "Tl2": "1 O at 2.27 Å and 4 Br (1 at 3.37, 1 at 3.42 and 2 at 3.55 Å)", "Tl3": "1 O at 2.35 Å, 4 Br at 3.29 to 3.59 Å and 2 Tl at 3.40 and 3.45 Å", "O": "4 Tl (1 at 2.27, 2 at 2.35 and 1 at 2.36 Å)", "Br1": "8 Tl at 3.29 to 3.67 Å", "Br2": "9 Tl at 3.25 to 3.59 Å"}, "lowest_mixture_of_other_formulas": [{"formula": "TlBr", "space_group": "Pm-3m", "share_of_atoms": 0.571, "formation_energy_eV_per_atom": -0.954, "structure_is_from": "the Materials Project"}, {"formula": "Tl2O", "space_group": "R-3m", "share_of_atoms": 0.429, "formation_energy_eV_per_atom": -0.68, "structure_is_from": "the Materials Project"}], "energy_above_that_mixture_meV_per_atom": 13}, "notes_on_the_results": {"notes": ["DFT reaches this structure both by itself and after a learned potential has taken the relaxation's first steps. No distortion of lower symmetry was looked for, except any that an order of spins or orbitals brings, so the crystal may be unstable against one.", "The crystal's relaxation moved far from the starting structure.", "Through its 1 O and 5 Br, Tl1 shares faces with 2 Tl, edges with 11 Tl, and corners with 14 Tl (Tl–Br–Tl 120 to 162°). Through its 1 O and 4 Br, Tl2 shares faces with 2 Tl, edges with 7 Tl, and corners with 12 Tl (Tl–Br–Tl 63 to 156°). Through its 1 O and 4 Br, Tl3 shares faces with 3 Tl, edges with 6 Tl, and corners with 12 Tl (Tl–Br–Tl 63 to 149°).", "No moments survive from a start with parallel spins.", "The band gap is indirect, from a point near k = (0.07, 0.39, 0.02) to a point near k = (0.33, 0, 0.13). The least direct gap lies at the zone-boundary point k = (0.5, 0, 0). Here k is in the reciprocal axes of the conventional cell."], "on_the_method": {"known_error": "On compounds with a large volume per atom in our tests, it missed measured formation enthalpies by 0.06 eV per atom and volumes by 1.7% on average. Its competing phases and elements may have used any of our builds. Put on one zero, their energies agreed within 0.13 meV per atom in nine of ten, but about one magnetic run in fifty ended in another state."}}, "run_times": {"relaxation_and_ground_state": ["The learned potential PET-MAD, first guess at the structure, which DFT may not use (14 atoms): 15 s on 4 vCPUs (AMD EPYC).", "Our DFT code, r²SCAN+rVV10 single point, 3 runs (14 atoms): from 14 s (18 k-points) to 45 s (24 k-points, spin-polarised) on 4 vCPUs (Intel Xeon), summing to 82 s.", "Our DFT code, r²SCAN+rVV10 relaxation, 4 runs (14 atoms): from 11 s (18 k-points, 5 steps) to 17 s (90 k-points, 2 steps) on 16 vCPUs (Intel Xeon), summing to 54 s.", "Our DFT code, r²SCAN+rVV10 single point with band energies, 3 runs (14 atoms, 24 k-points): from 9 s (bands at 66 k-points) to 14 s (bands at 86 k-points) on 16 vCPUs (Intel Xeon), summing to 33 s.", "Our DFT code, r²SCAN+rVV10 single point with band energies (14 atoms, 24 k-points, bands at 10 k-points): 15 s on 4 vCPUs (Intel Xeon).", "Our DFT code, r²SCAN+rVV10+SOC single point with band energies, 2 runs (14 atoms, 18 k-points): 20 s (bands at 15 k-points) and 23 s (with a search for the band edges over many further k-points) on 16 vCPUs (Intel Xeon).", "Together these used 42 vCPU-minutes."]}}